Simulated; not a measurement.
{"formula": "Y8RuPd2", "space_group": "C2/m", "property": "plasma frequency and Fermi velocity", "method": {"name": "r²SCAN", "program": "The DFT code and BoltzTraP2 26.3.1", "known_error": "In our tests on 28 metals, its plasma frequencies missed the measured ones by 13% in the median and were mostly too high, most of all in the magnets Fe and FeSn, at 1.7 and 2.6 times the measured."}, "notes": ["BoltzTraP2 interpolated the bands from 1662 irreducible k-points. The sums over the Fermi surface are at 300 K, without spin–orbit coupling. The plasma frequency is Drude's, unscreened. All electrons are taken to have one mean free path λ, which isn't calculated. Correlations that make electrons heavier are left out.", "These are the figures of the magnetic order that is given, and can change much with that order."], "caution": "The crystal's structure or ground state is in some doubt; see the notes after the results.", "structure": {"cell": {"a": 17.243, "b": 5.133, "c": 6.756, "beta": 106.19}, "sites": [["Y", "4i", 0.0897, 0, 0.4368], ["Y", "4i", 0.1643, 0, 0.9697], ["Y", "4i", 0.2995, 0, 0.6858], ["Y", "4i", 0.4668, 0, 0.2064], ["Ru", "2a", 0, 0, 0], ["Pd", "4i", 0.3104, 0, 0.2841]], "relaxed_in": "r²SCAN", "starting_structure": "a calculated one from the Alexandria database"}, "values": {"plasma_frequency_eV": 2.33, "rms_fermi_velocity_1e5_m_per_s": 2.39, "resistivity_times_mean_free_path_1e-16_ohm_m2": 22.9, "lowest_plasma_frequency_eV": 1.88, "highest_plasma_frequency_eV": 2.87, "resistivity_times_mean_free_path_along_best_axis_1e-16_ohm_m2": 15.3, "resistivity_times_mean_free_path_along_worst_axis_1e-16_ohm_m2": 34.5, "spin_polarisation_of_current_percent": 0}, "ground_state": {"method": "r²SCAN", "program": "dft", "energy_above_hull_meV_per_atom": 51, "magnetic_order": "ferromagnetic"}, "notes_on_the_results": {"notes": ["The plasma frequency is 2.87 eV along b, 2.11 at 17° from the normal to the bc plane and 1.88 at 17° from c, with a root mean square of 2.33.", "The resistivity times λ is 15.3 × 10⁻¹⁶ Ω m² along b, 27.3 at 17° from [101] and 34.5 at 24° from c, with a harmonic mean of 22.9.", "The mean plasma frequency is 1.65 eV for the majority spin and 1.64 eV for the minority spin, which add in squares. In these sums the two spins have 0.45 and 0.50 states per eV and atom, with root-mean-square velocities of 2.46 and 2.32 × 10⁵ m/s. With one relaxation time, the current's spin polarisation is 0%.", "The remaining notes are on the crystal's structure and ground state.", "DFT often gives a metal weak moments that the real one lacks, so this one's may not be real."]}, "run_times": {"this_property": ["r²SCAN single point with band energies, 9 runs (11 atoms, 360 k-points, spin-polarised): from 47 s (bands at 80 k-points) to 87 s (bands at 558 k-points) on 16 vCPUs (AMD EPYC), summing to 9.8 min.", "BoltzTraP2, band interpolation and Boltzmann transport, 4 runs (11 atoms, 16 bands): from 6 s (80 irreducible k-points) to 23 s (1,662 irreducible k-points) on 4 vCPUs (AMD EPYC), summing to 43 s.", "Together these used 2.7 vCPU-hours."]}}